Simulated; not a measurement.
{"formula": "Na3ScCl6", "space_group": "P2_1/c", "property": "orbital make-up of the electronic states", "method": {"name": "r²SCAN, with Löwdin's projections of the states", "program": "our DFT code", "known_error": "In our tests on 61 crystals, our DFT code and VASP agreed within 0.05 eV on a centre and 1 point on a share nine times in ten, but another choice of orbitals often changes a share by 10 to 60% of itself, and typically moves a centre by 0.1 eV, or by 0.3 for an early metal's d and 0.7 for a metal's p."}, "notes": ["Our DFT code projects the states on free atoms' orbitals, made orthogonal by Löwdin's method, and our own script averages over energy, so counts and shares are approximate.", "A shell's centre is the mean energy of the middle 80% of its filled states, over all its element's atoms, and its marks are the means around their 10% and 90% points. Its count includes its share of the bonds, so a formally empty shell has one too.", "Energies are from the valence-band top, and states are counted down to −17 eV. A shell may have gaps between its marks, so its centre is a mean and needn't be a level. Weight in a distant band can pull a mark far out, and the centre too.", "The shares of the highest filled and the lowest empty state are means over any states that are degenerate with them. Those within 0.3 eV can differ, since a flatter band nearby can outweigh that state.", "The rest of the states lies in shells that aren't named, such as most elements' outer s, or in no orbital, as between the atoms. Most metals' empty p shells aren't projected on, so their neighbours' counts and shares take in part of that weight.", "The d shell of Sc is wide enough to take in part of the neighbours' states, so its weight in the filled states can be too high.", "The remaining notes are on the crystal's structure and ground state.", "The gap of a halide in r²SCAN is typically 25 to 35% too narrow, by our tests."], "structure": {"cell": {"a": 6.653, "b": 7.142, "c": 11.884, "beta": 123.66}, "sites": [["Na", "2a", 0, 0, 0], ["Na", "4e", 0.2127, 0.086, 0.7455], ["Sc", "2d", 0.5, 0, 0.5], ["Cl", "4e", 0.1306, 0.1774, 0.4354], ["Cl", "4e", 0.2601, 0.7036, 0.4255], ["Cl", "4e", 0.4037, 0.0531, 0.2665]], "relaxed_in": "r²SCAN", "starting_structure": "a calculated one from the Materials Project"}, "values": {"filled_shells": {"Sc 3d": {"electrons_per_atom": 1.5, "centre_eV": null, "lower_mark_eV": null, "upper_mark_eV": -1.1}, "Cl 3p": {"electrons_per_atom": 5.6, "centre_eV": -1.13, "lower_mark_eV": -2.2, "upper_mark_eV": -0.2}}, "shares_within_0.3_eV_of_the_valence_band_top_percent": {"Cl 3p": 99, "the rest": 1}, "shares_within_0.3_eV_of_the_conduction_band_bottom_percent": {"Sc 3d": 87, "Cl 3p": 9, "the rest": 4}, "shares_of_the_highest_filled_state_percent": {"Cl 3p": 99, "the rest": 1}, "shares_of_the_lowest_empty_state_percent": {"Sc 3d": 88, "Cl 3p": 7, "the rest": 5}}, "ground_state": {"method": "r²SCAN", "program": "our DFT code", "energy_above_hull_meV_per_atom": 0, "magnetic_order": "none"}, "notes_on_the_results": {"notes": ["Part of Sc 3d lies far down, among the s bands, which pull its lower mark down to −10.3 eV, and can pull its centre too, which comes out at −2.30 eV, so neither is given as a value."]}, "run_times": {"this_property": ["Our DFT code, r²SCAN single point with density of states (20 atoms, 48 k-points, 432-point k-mesh for the density of states): 63 s on 16 vCPUs (AMD EPYC)."]}}